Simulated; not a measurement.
{"formula": "Ru2ZnSi", "space_group": "Cmcm", "property": "relaxed structure and formation energy", "method": {"name": "r²SCAN", "program": "dft", "known_error": "On alloys and other crystals with few anions or none in our tests, it missed measured formation enthalpies by 0.05 eV per atom and volumes by 1.5% on average. Its competing phases and elements may have used any of our builds. Put on one zero, their energies agreed within 0.13 meV per atom in nine of ten, but about one magnetic run in fifty ended in another state."}, "notes": ["A learned potential took the relaxation's first steps, and DFT finished it. No distortion of lower symmetry was looked for, except any that an order of spins or orbitals brings, so the crystal may be unstable against one.", "The hull is built from a list of measured and predicted phases of these elements, in the same method. Most of those were relaxed by a learned potential and then loosely by DFT, which in a few left the potential's cell as it was.", "In our tests the cohesive energies of 22 transition metals missed by 0.4 eV per atom on average, and a compound carries its elements' errors in proportion.", "The states at the Fermi level are averaged over about 0.1 eV.", "The formation energy is relative to hcp Ru, hcp Zn and diamond Si."], "values": {"formation_energy_eV_per_atom": -0.375, "energy_above_hull_meV_per_atom": 31, "cohesive_energy_eV_per_atom": 5.06, "band_gap_eV": 0.0, "states_at_fermi_level_per_eV_per_atom": 0.41, "unenhanced_sommerfeld_coefficient_mJ_per_K2_per_mol_of_atoms": 0.97, "density_g_per_cm3": 9.17, "volume_Å3_per_atom": 13.38, "magnetic_order": "none", "dimensions_of_bonding": 3, "is_polar": false, "nearest_neighbours_Å": {"Ru–Si": 2.34, "Zn–Si": 2.63}, "neighbours": {"Ru": "3 Si (1 at 2.34 and 2 at 2.41 Å), 4 Zn (2 at 2.65 and 2 at 2.72 Å) and 5 Ru (1 at 2.83, 2 at 2.85 and 2 at 2.92 Å)", "Zn": "3 Si (1 at 2.63 and 2 at 3.00 Å), 8 Ru (4 at 2.65 and 4 at 2.72 Å) and 2 Zn at 2.92 Å", "Si": "6 Ru (2 at 2.34 and 4 at 2.41 Å), 3 Zn (1 at 2.63 and 2 at 3.00 Å) and 2 Si at 2.92 Å"}, "lowest_mixture_of_other_formulas": [{"formula": "Ru6ZnSi5", "space_group": "Immm", "share_of_atoms": 0.6, "formation_energy_eV_per_atom": -0.598, "structure_is_by_analogy": true}, {"formula": "RuZn3", "space_group": "I4/mmm", "share_of_atoms": 0.267, "formation_energy_eV_per_atom": -0.175, "structure_is_from": "the Materials Project"}, {"formula": "Ru", "share_of_atoms": 0.133}], "energy_above_that_mixture_meV_per_atom": 31}, "structure": {"cell": {"a": 2.919, "b": 10.508, "c": 6.98}, "sites": [["Ru", "8f", 0, 0.1342, 0.0161], ["Zn", "4c", 0, 0.4801, 0.25], ["Si", "4c", 0, 0.7302, 0.25]], "relaxed_in": "r²SCAN", "before_relaxation": {"source": "a calculated one from the Alexandria database", "space_group": "Cmcm", "cell": {"a": 2.922, "b": 10.524, "c": 7.138}, "sites": [["Ru", "8f", 0, 0.1343, 0.0177], ["Zn", "4c", 0, 0.4784, 0.25], ["Si", "4c", 0, 0.7328, 0.25]]}}, "notes_on_the_results": {"notes": ["Another structure of this formula, one built by analogy with a form of Ru₂BeSi, in space group Fm-3m, lies 8 meV per atom above the crystal.", "No lower state came from starting with parallel spins."]}, "run_times": {"relaxation_and_ground_state": ["The learned potential PET-MAD, first guess at the structure, which DFT may not use (8 atoms): 12 s on 4 vCPUs (AMD EPYC).", "r²SCAN single point, 5 runs (8 atoms): from 7 s (288 k-points, light settings) to 15 s (288 k-points, spin-polarised, light settings) on 4 vCPUs (AMD EPYC), summing to 62 s.", "r²SCAN relaxation (8 atoms, 432 k-points, 7 steps): 10 s on 16 vCPUs (AMD EPYC).", "r²SCAN single point with band energies (8 atoms, 432 k-points, bands at 355 k-points): 9 s on 16 vCPUs (AMD EPYC).", "Together these used 10 vCPU-minutes."]}}